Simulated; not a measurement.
{"material": "GaN/In₀.₀₆₂₅Al₀.₇₅Ga₀.₁₈₇₅N on GaN(0001)", "family": "junctions of wurtzite nitrides and oxides", "design": {"substrate": "GaN", "face": "0001", "first": "GaN", "second": "In0.0625Al0.75Ga0.1875N"}, "junction": "GaN/In₀.₀₆₂₅Al₀.₇₅Ga₀.₁₈₇₅N on GaN(0001)", "substrate": "GaN", "face": "0001", "method": "VASP. Each layer is strained to the substrate's lattice and relaxed in r²SCAN+rVV10. Its band edges are HSE06's, plus the shift that spin–orbit coupling gives the valence edge in r²SCAN. A superlattice of the two, relaxed in r²SCAN, lines them up. An alloy's conduction edge is the centre of its lowest unfolded valley.", "check_against_measurements": {"summary": "Against ten measured wurtzite junctions, all with GaN or ZnO as one side, changes in the barrier for holes were worse than predicting none. That comes from ScAlN on GaN, which missed a second-hand value (Jin et al., 2020, as quoted by Lonergan et al., 2026) by 0.79 eV. Our DFT code gives the same barrier within 0.01, and the cause is unchecked. Scandium was left out of these rules after that was seen. The other nine missed by 0.07 on average, where their measured barriers average only 0.11 and none is over 0.25, so they miss the bar too. Of four barriers for electrons, two came out at about half the measured value, and one at over twice it. Larger barriers are unchecked, and the gaps weren't scored.", "properties": {"barrier for electrons": {"bar": "missed, with only four measured junctions against the six needed, which were 0.18 eV off on barriers that average 0.33", "least_change_taken_as_resolved": "0.35 eV"}, "barrier for holes": {"bar": "missed, with an error in a change of 0.25 eV, or 0.09 without one junction with scandium, where predicting no change has 0.17 and the bar is half of that", "least_change_taken_as_resolved": "0.35 eV"}}, "failed": {"barrier for holes, counting one junction with scandium, which was then left out of the family": "an error in a change of 0.25 eV, against a bar of 0.09 and 0.17 for predicting no change"}}, "limits": "The atoms are at rest and the interfaces abrupt. Each layer is taken as coherent and uniform, whether or not it could be grown so. This method's gaps are mostly too small, by up to about 0.3 eV in cubic III–V compounds, 0.5 in cubic II–VI ones and 0.9 in ZnO, so it can close a narrow gap that is really open. On this polar face the layers' polarisation gives them fields. The barriers are the steps at the interfaces, without those. An alloy's small cell can split its top valence bands without any strain, which lifts its valence edge. The small cell also mixes the valleys, so the conduction edge can lie 0.3 eV above the cell's lowest level, and is then uncertain by about 0.1. The line-up is the mean over two cuts of the alloy's cell, of which the first is shown.", "definition": "A barrier is the step in energy that a carrier meets in passing from the first layer into the second, as the mean of the superlattice's two interfaces. For electrons it is the second layer's conduction edge less the first's, and for holes the first layer's valence edge less the second's.", "barriers_eV": {"HSE06": {"electrons": 0.703, "holes": 0.435}, "HSE06 with spin–orbit coupling": {"electrons": 0.703, "holes": 0.435}}, "alignment_as_calculated": "of type I, with both carriers in the first layer", "fields_along_0001_in_the_superlattices_layers_MV_per_cm": [-2.9, 3.4], "first_layer": {"material": "GaN", "cell": "four atoms", "unstrained_a_by_Vegards_law_A": 3.182, "mean_strain_in_plane_percent": 0.0, "strain_along_growth_axis_percent": -0.0, "mean_tensile_stress_in_plane_GPa": 0.0, "mean_bond_lengths_A": {"Ga–N": 1.947}, "band_gap_eV": {"HSE06": 3.224, "HSE06 with spin–orbit coupling": 3.223}, "HSE06_valleys_above_conduction_edge_eV": {"Γ": [-0.0], "U": [2.18, 2.18, 2.18], "K": [3.11], "M": [3.15, 3.15, 3.15]}, "r2SCAN_splitting_of_top_two_valence_bands_eV": 0.004, "structure_before_relaxing": {"cell_A": [[3.182, 0.0, 0.0], [-1.591, 2.756, 0.0], [0.0, 0.0, 5.181]], "symbols": ["Ga", "N", "Ga", "N"], "positions_A": [[0.0, 1.837, 1.295], [0.0, 1.837, 3.238], [1.591, 0.919, 3.886], [1.591, 0.919, 0.648]]}, "structure_after_relaxing": {"cell_A": [[3.182, 0.0, 0.0], [-1.591, 2.756, 0.0], [0.0, 0.0, 5.181]], "symbols": ["Ga", "N", "Ga", "N"], "positions_A": [[0.0, 1.837, 1.291], [0.0, 1.837, 3.243], [1.591, 0.919, 3.881], [1.591, 0.919, 0.652]]}}, "second_layer": {"material": "In0.0625Al0.75Ga0.1875N", "cell": "one special quasirandom structure of 32 atoms", "unstrained_a_by_Vegards_law_A": 3.144, "mean_strain_in_plane_percent": 1.21, "strain_along_growth_axis_percent": -0.42, "mean_tensile_stress_in_plane_GPa": 5.6, "mean_bond_lengths_A": {"Al–N": 1.909, "Ga–N": 1.96, "In–N": 2.097}, "band_gap_eV": {"HSE06": 4.362, "HSE06 with spin–orbit coupling": 4.361}, "HSE06_valleys_above_conduction_edge_eV": {"Γ": [0.0], "U": [1.47, 1.48, 1.46], "K": [1.91], "M": [2.15, 2.18, 2.15]}, "r2SCAN_splitting_of_top_two_valence_bands_by_strain_and_the_cells_low_symmetry_eV": 0.023, "structure_before_relaxing": {"cell_A": [[6.364, 0.0, 0.0], [-3.182, 5.511, 0.0], [0.0, 0.0, 10.039]], "symbols": ["In", "N", "Al", "N", "Al", "N", "Al", "N", "Al", "N", "Al", "N", "Ga", "N", "Al", "N", "Ga", "N", "Al", "N", "Al", "N", "Al", "N", "Al", "N", "Ga", "N", "Al", "N", "Al", "N"], "positions_A": [[0.0, 1.837, 1.255], [0.0, 1.837, 3.137], [1.591, 0.919, 3.765], [1.591, 0.919, 0.627], [0.0, 1.837, 6.275], [0.0, 1.837, 8.157], [1.591, 0.919, 8.784], [1.591, 0.919, 5.647], [-1.591, 4.593, 1.255], [-1.591, 4.593, 3.137], [0.0, 3.674, 3.765], [0.0, 3.674, 0.627], [-1.591, 4.593, 6.275], [-1.591, 4.593, 8.157], [0.0, 3.674, 8.784], [0.0, 3.674, 5.647], [3.182, 1.837, 1.255], [3.182, 1.837, 3.137], [4.773, 0.919, 3.765], [4.773, 0.919, 0.627], [3.182, 1.837, 6.275], [3.182, 1.837, 8.157], [4.773, 0.919, 8.784], [4.773, 0.919, 5.647], [1.591, 4.593, 1.255], [1.591, 4.593, 3.137], [3.182, 3.674, 3.765], [3.182, 3.674, 0.627], [1.591, 4.593, 6.275], [1.591, 4.593, 8.157], [3.182, 3.674, 8.784], [3.182, 3.674, 5.647]]}, "structure_after_relaxing": {"cell_A": [[6.364, 0.0, 0.0], [-3.182, 5.511, 0.0], [0.0, 0.0, 10.069]], "symbols": ["In", "N", "Al", "N", "Al", "N", "Al", "N", "Al", "N", "Al", "N", "Ga", "N", "Al", "N", "Ga", "N", "Al", "N", "Al", "N", "Al", "N", "Al", "N", "Ga", "N", "Al", "N", "Al", "N"], "positions_A": [[-0.004, 1.835, 1.25], [-0.003, 1.834, 3.381], [1.602, 0.909, 3.811], [1.682, 0.828, 0.552], [0.001, 1.84, 6.268], [0.001, 1.842, 8.194], [1.606, 0.915, 8.745], [1.602, 0.951, 5.705], [-1.575, 4.599, 1.217], [-1.551, 4.617, 3.148], [0.003, 3.692, 3.798], [0.002, 3.813, 0.576], [-1.594, 4.588, 6.291], [-1.598, 4.586, 8.234], [0.006, 3.692, 8.759], [0.037, 3.669, 5.693], [3.184, 1.822, 1.224], [3.184, 1.79, 3.201], [4.761, 0.905, 3.82], [4.681, 0.824, 0.54], [3.183, 1.84, 6.287], [3.182, 1.851, 8.182], [4.759, 0.908, 8.732], [4.764, 0.911, 5.724], [1.576, 4.601, 1.218], [1.55, 4.62, 3.142], [3.179, 3.68, 3.747], [3.18, 3.715, 0.642], [1.592, 4.591, 6.289], [1.599, 4.585, 8.178], [3.177, 3.675, 8.787], [3.146, 3.656, 5.707]]}}, "superlattice_before_relaxing": {"cell_A": [[6.364, 0.0, 0.0], [-3.182, 5.511, 0.0], [0.0, 0.0, 30.647]], "symbols": ["Ga", "N", "Ga", "N", "Ga", "N", "Ga", "N", "Ga", "N", "Ga", "N", "Ga", "N", "Ga", "N", "Ga", "N", "Ga", "N", "Ga", "N", "Ga", "N", "Ga", "N", "Ga", "N", "Ga", "N", "Ga", "N", "Ga", "N", "Ga", "N", "Ga", "N", "Ga", "N", "Ga", "N", "Ga", "N", "Ga", "N", "Ga", "N", "In", "N", "Al", "N", "Al", "N", "Al", "N", "Al", "N", "Al", "N", "Ga", "N", "Al", "N", "Ga", "N", "Al", "N", "Al", "N", "Al", "N", "Al", "N", "Ga", "N", "Al", "N", "Al", "N", "In", "N", "Al", "N", "Al", "N", "Al", "N", "Ga", "N", "Al", "N", "Al", "N", "Ga", "N"], "positions_A": [[0.0, 1.837, 1.291], [-0.0, 1.837, 3.243], [1.591, 0.919, 3.881], [1.591, 0.919, 0.652], [0.0, 1.837, 6.471], [-0.0, 1.837, 8.423], [1.591, 0.919, 9.062], [1.591, 0.919, 5.833], [0.0, 1.837, 11.652], [-0.0, 1.837, 13.604], [1.591, 0.919, 14.243], [1.591, 0.919, 11.014], [-1.591, 4.593, 1.291], [-1.591, 4.593, 3.243], [-0.0, 3.674, 3.881], [0.0, 3.674, 0.652], [-1.591, 4.593, 6.471], [-1.591, 4.593, 8.423], [-0.0, 3.674, 9.062], [0.0, 3.674, 5.833], [-1.591, 4.593, 11.652], [-1.591, 4.593, 13.604], [-0.0, 3.674, 14.243], [0.0, 3.674, 11.014], [3.182, 1.837, 1.291], [3.182, 1.837, 3.243], [4.773, 0.919, 3.881], [4.773, 0.919, 0.652], [3.182, 1.837, 6.471], [3.182, 1.837, 8.423], [4.773, 0.919, 9.062], [4.773, 0.919, 5.833], [3.182, 1.837, 11.652], [3.182, 1.837, 13.604], [4.773, 0.919, 14.243], [4.773, 0.919, 11.014], [1.591, 4.593, 1.291], [1.591, 4.593, 3.243], [3.182, 3.674, 3.881], [3.182, 3.674, 0.652], [1.591, 4.593, 6.471], [1.591, 4.593, 8.423], [3.182, 3.674, 9.062], [3.182, 3.674, 5.833], [1.591, 4.593, 11.652], [1.591, 4.593, 13.604], [3.182, 3.674, 14.243], [3.182, 3.674, 11.014], [-0.004, 1.835, 16.792], [-0.003, 1.834, 18.924], [1.602, 0.909, 19.354], [1.682, 0.828, 16.094], [0.001, 1.84, 21.811], [0.001, 1.842, 23.737], [1.606, 0.915, 24.288], [1.602, 0.951, 21.248], [-1.575, 4.599, 16.759], [-1.551, 4.617, 18.69], [0.003, 3.692, 19.34], [0.002, 3.813, 16.119], [-1.594, 4.588, 21.834], [-1.598, 4.586, 23.776], [0.006, 3.692, 24.301], [0.037, 3.669, 21.236], [3.184, 1.822, 16.766], [3.184, 1.79, 18.743], [4.761, 0.905, 19.362], [4.681, 0.824, 16.083], [3.183, 1.84, 21.83], [3.182, 1.851, 23.725], [4.759, 0.908, 24.275], [4.764, 0.911, 21.267], [1.576, 4.601, 16.761], [1.55, 4.62, 18.684], [3.179, 3.68, 19.289], [3.18, 3.715, 16.184], [1.592, 4.591, 21.831], [1.599, 4.585, 23.72], [3.177, 3.675, 24.33], [3.146, 3.656, 21.249], [-0.004, 1.835, 26.862], [-0.003, 1.834, 28.993], [1.602, 0.909, 29.423], [1.682, 0.828, 26.164], [-1.575, 4.599, 26.829], [-1.551, 4.617, 28.76], [0.003, 3.692, 29.409], [0.002, 3.813, 26.188], [3.184, 1.822, 26.836], [3.184, 1.79, 28.813], [4.761, 0.905, 29.432], [4.681, 0.824, 26.152], [1.576, 4.601, 26.83], [1.55, 4.62, 28.754], [3.179, 3.68, 29.359], [3.18, 3.715, 26.254]]}, "superlattice_after_relaxing": {"cell_A": [[6.364, 0.0, 0.0], [-3.182, 5.511, 0.0], [0.0, 0.0, 30.647]], "symbols": ["Ga", "N", "Ga", "N", "Ga", "N", "Ga", "N", "Ga", "N", "Ga", "N", "Ga", "N", "Ga", "N", "Ga", "N", "Ga", "N", "Ga", "N", "Ga", "N", "Ga", "N", "Ga", "N", "Ga", "N", "Ga", "N", "Ga", "N", "Ga", "N", "Ga", "N", "Ga", "N", "Ga", "N", "Ga", "N", "Ga", "N", "Ga", "N", "In", "N", "Al", "N", "Al", "N", "Al", "N", "Al", "N", "Al", "N", "Ga", "N", "Al", "N", "Ga", "N", "Al", "N", "Al", "N", "Al", "N", "Al", "N", "Ga", "N", "Al", "N", "Al", "N", "In", "N", "Al", "N", "Al", "N", "Al", "N", "Ga", "N", "Al", "N", "Al", "N", "Ga", "N"], "positions_A": [[0.002, 1.839, 1.266], [0.002, 1.838, 3.23], [1.59, 0.921, 3.873], [1.603, 0.909, 0.653], [0.001, 1.837, 6.46], [0.0, 1.837, 8.414], [1.59, 0.92, 9.045], [1.591, 0.92, 5.828], [-0.001, 1.839, 11.641], [-0.001, 1.841, 13.608], [1.605, 0.906, 14.197], [1.588, 0.921, 11.001], [-1.586, 4.594, 1.305], [-1.589, 4.593, 3.254], [0.002, 3.671, 3.876], [0.002, 3.69, 0.646], [-1.589, 4.594, 6.457], [-1.59, 4.595, 8.412], [-0.0, 3.673, 9.042], [0.001, 3.673, 5.83], [-1.596, 4.589, 11.617], [-1.601, 4.585, 13.566], [-0.002, 3.698, 14.207], [-0.001, 3.672, 10.997], [3.184, 1.835, 1.298], [3.184, 1.838, 3.25], [4.777, 0.921, 3.873], [4.765, 0.91, 0.655], [3.183, 1.836, 6.457], [3.182, 1.835, 8.412], [4.774, 0.92, 9.045], [4.775, 0.92, 5.828], [3.181, 1.844, 11.623], [3.18, 1.851, 13.576], [4.755, 0.906, 14.195], [4.774, 0.921, 11.002], [1.59, 4.594, 1.305], [1.592, 4.592, 3.254], [3.184, 3.674, 3.88], [3.184, 3.678, 0.674], [1.591, 4.594, 6.458], [1.59, 4.595, 8.412], [3.182, 3.674, 9.034], [3.183, 3.674, 5.833], [1.594, 4.589, 11.617], [1.598, 4.585, 13.566], [3.18, 3.679, 14.237], [3.181, 3.674, 10.983], [-0.004, 1.835, 16.813], [-0.005, 1.833, 18.939], [1.599, 0.908, 19.377], [1.682, 0.82, 16.131], [0.0, 1.84, 21.828], [0.001, 1.842, 23.742], [1.607, 0.915, 24.297], [1.6, 0.951, 21.26], [-1.578, 4.596, 16.798], [-1.553, 4.615, 18.714], [0.001, 3.689, 19.364], [-0.003, 3.818, 16.155], [-1.594, 4.588, 21.851], [-1.598, 4.585, 23.783], [0.007, 3.693, 24.311], [0.036, 3.667, 21.248], [3.18, 1.821, 16.798], [3.181, 1.788, 18.764], [4.76, 0.904, 19.384], [4.676, 0.82, 16.127], [3.182, 1.839, 21.845], [3.182, 1.851, 23.73], [4.759, 0.908, 24.285], [4.763, 0.91, 21.277], [1.573, 4.597, 16.793], [1.547, 4.618, 18.705], [3.176, 3.678, 19.316], [3.18, 3.715, 16.226], [1.59, 4.591, 21.847], [1.599, 4.585, 23.726], [3.176, 3.675, 24.339], [3.144, 3.655, 21.264], [-0.001, 1.836, 26.862], [0.002, 1.837, 28.983], [1.604, 0.905, 29.416], [1.684, 0.829, 26.162], [-1.574, 4.6, 26.827], [-1.549, 4.617, 28.746], [0.002, 3.695, 29.404], [0.005, 3.815, 26.186], [3.185, 1.823, 26.842], [3.185, 1.794, 28.809], [4.764, 0.906, 29.419], [4.682, 0.824, 26.153], [1.578, 4.6, 26.833], [1.554, 4.618, 28.749], [3.185, 3.683, 29.364], [3.181, 3.716, 26.251]]}, "run_times": ["r²SCAN+rVV10 relaxation of a strained layer in VASP, 2 runs (4 to 32 atoms): 84 to 1,134 s each on 16 vCPUs (AMD EPYC, Intel Xeon).", "r²SCAN and HSE06 levels of a strained layer in VASP, 2 runs (4 to 32 atoms): 319 to 805 s each on 16 vCPUs (AMD EPYC, Intel Xeon).", "r²SCAN levels of a strained layer, without and with spin–orbit coupling, in VASP, 2 runs (4 to 32 atoms): 88 to 479 s each on 16 vCPUs (AMD EPYC).", "r²SCAN relaxation of the superlattice in VASP, 3 runs (96 atoms): 2,106 to 4,738 s each on 60 vCPUs (AMD EPYC, Intel Xeon)."]}